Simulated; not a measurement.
{"formula": "Ga3AlP4", "space_group": "I-42m", "property": "vacancy", "of": {"defect": "P vacancy", "charge": 0}, "method": {"name": "r²SCAN supercell, relaxed in a fixed cell", "program": "dft", "known_error": "In 25 pure metals the vacancy's energy was 0.3 eV from the measured one on average and up to 1.1 eV off, and five vacancies other than O's in compounds with a gap were 0.2 to 1.1 eV too low; no alloy or metallic compound was checked, and of magnetic compounds only two oxides, whose O vacancies were 0.3 and 0.9 eV too high."}, "notes": ["It is in a supercell of 64 atoms that repeats every 10.9 Å.", "In the compound the chemical potential of P is at most its element's, and wherever it is lower, the vacancy costs less by as much.", "Only the neutral defect was calculated, though in a crystal with a gap a charged one may cost less.", "The remaining notes are on the crystal's structure and ground state.", "The gap in r²SCAN is typically 20 to 30% too narrow, by our tests."], "values": {"formation_energy_with_its_atom_put_in_its_element_eV": 4.16, "the_same_with_no_atom_moved_eV": 4.42, "element_as": "black P (space group Cmce; measured enthalpies usually start from red P or else from white P, which lies higher)", "change_of_net_moment_muB": 1.0}, "structure": {"cell": {"a": 5.459, "c": 10.918}, "sites": [["Ga", "2a", 0, 0, 0], ["Ga", "4d", 0, 0.5, 0.25], ["Al", "2b", 0, 0, 0.5], ["P", "8i", 0.2503, 0.2503, 0.375]], "relaxed_in": "r²SCAN", "starting_structure": "a calculated one from the Alexandria database"}, "ground_state": {"method": "r²SCAN", "program": "dft", "energy_above_hull_meV_per_atom": 3, "magnetic_order": "none"}, "notes_on_the_results": {"notes": ["Relaxing moves the nearest atoms: 3 Ga by between 0.25 Å inwards and 0.33 Å outwards; 1 Al by 0.45 Å inwards. The distances that shorten by 0.4 Å or more, to under 3.6 Å, are 2 Al–Ga from 3.86 to 3.16 Å.", "The crystal's gap in r²SCAN is 1.89 eV, and the vacancy leaves 1.0 electrons in it, about 0.9 eV above the valence band, and 3.0 empty states in it, about 1.6 eV above the valence band.", "A learned potential (PET-OMat) gave DFT its first guess, and found no other low minimum by pushing the atoms around this vacancy. From the undistorted crystal, DFT reached the same energy."]}, "run_times": {"this_property": ["The learned potential PET-OMat, relaxations of a supercell with a vacancy (63 atoms, 1 defect position): 34 s on 16 vCPUs (Intel Xeon).", "r²SCAN relaxation in a fixed cell, 5 runs (9 k-points): from 31 s (64 atoms, 5 steps) to 72 s (63 atoms, spin-polarised, 5 steps) on 16 vCPUs (AMD EPYC), summing to 4.2 min.", "r²SCAN single point, 6 runs (63 atoms, spin-polarised): from 26 s to 54 s (both of those: 9 k-points) on 16 vCPUs (AMD EPYC), summing to 4.1 min.", "r²SCAN single point, 2 runs (8 atoms): 5 s (72 k-points) and 5 s (128 k-points) on 4 vCPUs (Intel Xeon 6975P-C).", "Together these used 2.4 vCPU-hours.", "Its runs, timed or not, include those on the perfect crystal, but not any shared ones behind its element's energy."]}}